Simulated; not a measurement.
{"formula": "Mo2S3", "space_group": "P2_1/m", "property": "magnetic ground state among collinear orders", "method": {"name": "r²SCAN", "program": "dft", "known_error": "On metals with no moment on V to Ni or in an f shell in our tests, it told rightly whether a magnet has a net moment or is an antiferromagnet in 4 of 7, gave moments to 7 of 18 that have no magnetic order, and made weak magnets' moments several times too large."}, "notes": ["The moments are spins alone, and a site's is that within a sphere whose radius is about 0.4 of its atom's shortest bond.", "A label such as Mo1 counts that element's sites, in the structure's order.", "The polarisation is averaged over about 0.1 eV."], "caution": "Some of these results are doubtful; see the notes after them.", "values": {"magnetic_order": "ferromagnetic", "kind_of_order_is_decided_in_this_method": true, "net_moment_μB_per_formula_unit": 0.17, "magnetisation_T": 0.024, "site_moments_μB": {"Mo1": 0.1}, "spin_polarisation_at_fermi_level_percent": 33, "list_of_orders": [{"order": "parallel spins", "energy_meV_per_magnetic_atom": 0}, {"order": "no moments", "energy_meV_per_magnetic_atom": 4.2}]}, "structure": {"cell": {"a": 6.139, "b": 3.208, "c": 8.695, "beta": 102.68}, "sites": [["Mo", "2e", 0.1072, 0.25, 0.1232], ["Mo", "2e", 0.3148, 0.25, 0.511], ["S", "2e", 0.5042, 0.25, 0.3044], ["S", "2e", 0.7266, 0.25, 0.0142], ["S", "2e", 0.9706, 0.25, 0.6578]], "relaxed_in": "r²SCAN", "starting_structure": "a measured one from the Crystallography Open Database"}, "ground_state": {"method": "r²SCAN", "program": "dft", "energy_above_hull_meV_per_atom": 63}, "notes_on_the_results": {"notes": ["By their coarse meshes of k-points, the list's energies can be several meV off.", "DFT often gives a metal weak moments that the real one lacks, so this one's may not be real.", "This is the lowest state found from seven collinear starts. The list's distances and energies, per magnetic atom, are from rougher runs with fewer k-points, on the structure relaxed from parallel spins. With the full k-points, and relaxed only where that promised a gain, the best other state lies 4.1 meV per magnetic atom higher. The atoms that count as magnetic here are half of the Mo."]}}